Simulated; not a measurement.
{"formula": "Ca2NCl", "space_group": "R-3m", "property": "dielectric response", "method": {"name": "r²SCAN perturbation theory, at 0 K", "program": "our DFT code", "known_error": "In our tests against measurements, in r²SCAN, electronic permittivities of main-group and closed-shell compounds were typically 4% too high (65 crystals), and static ones under 20 were 4% off (85, mostly measured at room temperature)."}, "notes": ["The indices and the reflectance, at normal incidence, hold well below the gap and above the vibrations, and the polarisability is by Clausius and Mossotti's relation. A single permittivity is a mean over directions, and the single index and the reflectance follow from the mean electronic permittivity. The principal indices are listed lowest first, and the birefringence is their spread.", "Tensors have x along a and y in the plane of a and b, and a Born tensor is that of the atom at its site's listed position, with a row for each direction of the field.", "The listed frequencies are harmonic, at Γ and transverse, with each degenerate set given once. Stability away from Γ wasn't calculated.", "The remaining notes are on the crystal's structure and ground state.", "The gap in r²SCAN is typically 20 to 30% too narrow, by our tests."], "structure": {"cell": {"a": 3.647, "c": 19.728}, "sites": [["Ca", "6c", 0, 0, 0.2713], ["N", "3a", 0, 0, 0], ["Cl", "3b", 0, 0, 0.5]], "relaxed_in": "r²SCAN", "starting_structure": "a calculated one from the Materials Project"}, "values": {"static_permittivity": 12.3, "electronic_permittivity": 4.27, "ionic_permittivity": 7.98, "refractive_index": 2.07, "principal_refractive_indices": [2.016, 2.093, 2.093], "birefringence": 0.077, "reflectance_below_the_gap": 0.121, "electronic_polarisability_Å3_per_formula_unit": 9.43, "static_permittivity_tensor": [[13.9, 0, 0], [0, 13.9, 0], [0, 0, 8.96]], "electronic_permittivity_tensor": [[4.38, 0, 0], [0, 4.38, 0], [0, 0, 4.06]], "born_charges_e": [{"site": "Ca", "mean": 2.18, "tensor": [[2.28, 0, 0], [0, 2.28, 0], [0, 0, 1.96]]}, {"site": "N", "mean": -2.97, "tensor": [[-3.36, 0, 0], [0, -3.36, 0], [0, 0, -2.18]]}, {"site": "Cl", "mean": -1.38, "tensor": [[-1.21, 0, 0], [0, -1.21, 0], [0, 0, -1.74]]}], "infrared_active_frequencies_cm-1": [132, 195, 318, 439], "permittivity_that_each_adds": [1.95, 1.17, 4.4, 0.46], "other_optical_frequencies_cm-1": [181, 326], "highest_polar_longitudinal_frequency_cm-1": 519}, "ground_state": {"method": "r²SCAN", "program": "our DFT code", "energy_above_hull_meV_per_atom": 0, "magnetic_order": "none"}, "notes_on_the_results": {"notes": ["Of the 7.98 that the ions add to the mean permittivity, 4.40 comes from the vibration at 318 cm⁻¹ (kinetic energy 87% N and 13% Ca), 1.95 from that at 132 cm⁻¹ (73% Cl and 25% Ca) and 1.17 from that at 195 cm⁻¹ (71% Cl and 29% Ca). The polar vibrations' mean frequency, weighted by what each adds and taken over inverse squares, is 206 cm⁻¹.", "The lowest optical vibration's kinetic energy is 73% Cl and 25% Ca, and the highest one's 89% N.", "The structure's symmetry forbids piezoelectricity.", "The remaining notes are on the crystal's structure and ground state.", "An estimate puts this formula's other structure higher. It rests on a stored DFT result in ABINIT's r²SCAN, shifted by a fit to the scale of our DFT code's r²SCAN. Only the shift depends on a structure that a learned potential relaxed."]}, "run_times": {"this_property": ["Our DFT code, r²SCAN DFPT Γ-point phonons, permittivity and Born charges with their ground state (4 atoms, 242 k-points, further k-points of its own for the field's response): 20 s on 4 vCPUs (AMD EPYC)."]}}